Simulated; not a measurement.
{"formula": "Sr4ScV3O12", "space_group": "I4/mmm", "property": "relaxed structure and formation energy", "method": {"name": "r²SCAN+U (U = 1 eV on V)", "program": "dft", "known_error": "On oxides and halides with a U in our tests, it missed measured formation enthalpies by 0.03 eV per atom and volumes by 1% on average. Its competing phases and elements may have used any of our builds. Put on one zero, their energies agreed within 0.13 meV per atom in nine of ten, but about one magnetic run in fifty ended in another state."}, "notes": ["A learned potential took the relaxation's first steps, and DFT finished it. No distortion of lower symmetry was looked for, except any that an order of spins or orbitals brings, so the crystal may be unstable against one.", "The hull is built from a list of measured and predicted phases of these elements, in the same method. Most of those were relaxed by a learned potential and then loosely by DFT, which in a few left the potential's cell as it was.", "The energies of the metals with a U, and of O₂, F₂ and Cl₂, each have a shift that is fitted to measured formation enthalpies.", "A label such as V1 counts that element's sites, in the structure's order.", "The formation energy is relative to fcc Sr (ferromagnetic in r²SCAN, unlike the real metal; the moments lower that metal by about 8 meV per Sr atom), hcp Sc (ferromagnetic in r²SCAN, unlike the real metal; the moments lower that metal by about 40 meV per Sc atom), V's fitted energy and O₂'s fitted energy.", "Our list of phases has no other structure of this formula, so none was compared.", "In our tests on six oxides and oxyhalides of Ti or V with one d electron, the gap in r²SCAN with a U was 0.1 to 0.7 eV too narrow in three, but about 0.8 too wide in the three whose measured gaps are only 0.1 to 0.2 eV.", "r²SCAN+U can choose the wrong magnetic order, or give one to a crystal that really has none.", "A U can give moments to a compound with one d electron that really has none, as it does the metal SrVO₃, and VO₂, whose ions really pair.", "With a U, an order of the d orbitals can distort a crystal far more than it really does."], "caution": "Some of these results are doubtful; see the notes after them.", "structure": {"cell": {"a": 7.761, "c": 7.868}, "sites": [["Sr", "8f", 0.25, 0.25, 0.25], ["Sc", "2a", 0, 0, 0], ["V", "2b", 0, 0, 0.5], ["V", "4c", 0, 0.5, 0], ["O", "4d", 0, 0.5, 0.25], ["O", "4e", 0, 0, 0.261], ["O", "8i", 0.2639, 0, 0], ["O", "8j", 0.2573, 0.5, 0]], "relaxed_in": "r²SCAN+U (U = 1 eV on V)", "before_relaxation": {"source": "a calculated one from the Alexandria database", "space_group": "Im-3m", "cell": {"a": 7.895}, "sites": [["Sr", "8c", 0.25, 0.25, 0.25], ["Sc", "2a", 0, 0, 0], ["V", "6b", 0, 0.5, 0.5], ["O", "12d", 0.25, 0, 0.5], ["O", "12e", 0.2619, 0, 0]]}}, "values": {"formation_energy_eV_per_atom": -3.088, "energy_above_hull_meV_per_atom": 35, "band_gap_eV": 0.26, "density_g_per_cm3": 5.19, "volume_Å3_per_atom": 11.85, "magnetic_order": "ferromagnetic", "kind_of_order_is_decided_in_this_method": false, "net_moment_μB_per_formula_unit": 2.0, "dimensions_of_bonding": 3, "is_polar": false, "nearest_neighbours_Å": {"V–O": 1.83, "Sc–O": 2.05, "Sr–O": 2.74}, "neighbours": {"Sr": "12 O at 2.74 to 2.77 Å [SrO₁₂ cuboctahedron]", "Sc": "6 O at 2.05 Å [ScO₆ octahedron]", "V1": "6 O at 1.88 Å [VO₆ octahedron]", "V2": "6 O (2 at 1.83, 2 at 1.97 and 2 at 2.00 Å) [VO₆ octahedron]", "O1 and O4": "2 V at 1.88 to 2.00 Å (180° apart) and 4 Sr at 2.74 to 2.76 Å", "O2 and O3": "1 V at 1.83 to 1.88 Å, 1 Sc at 2.05 Å (V–O–Sc 180°) and 4 Sr at 2.75 to 2.77 Å"}, "shortest_distances_of_other_pairs_Å": {"Sr–Sc": 3.38, "Sr–V": 3.38, "Sr–Sr": 3.88, "Sc–V": 3.88, "V–V": 3.88}, "lowest_mixture_of_other_formulas": [{"formula": "Sr3V2O8", "space_group": "R-3m", "share_of_atoms": 0.487, "formation_energy_eV_per_atom": -3.057, "structure_is_from": "the Materials Project"}, {"formula": "Sr16V12O39", "space_group": "P1", "share_of_atoms": 0.335, "formation_energy_eV_per_atom": -2.97, "structure_is_from": "the Materials Project"}, {"formula": "Sc2O3", "space_group": "Ia-3", "share_of_atoms": 0.125, "formation_energy_eV_per_atom": -3.946, "structure_is_from": "the Materials Project"}, {"formula": "SrV2O4", "space_group": "Pmmn", "share_of_atoms": 0.052, "formation_energy_eV_per_atom": -2.745, "structure_is_by_analogy": true}], "energy_above_that_mixture_meV_per_atom": 35}, "notes_on_the_results": {"notes": ["The crystal's relaxation began in space group Im-3m with 20 atoms in the primitive cell, and didn't keep that symmetry.", "Through its 12 O, Sr shares faces with 6 Sr, 2 Sc and 6 V, and corners with 12 Sr. Through its 6 O, Sc shares faces with 8 Sr, and corners with 6 V. Through its 6 O, each V shares faces with 8 Sr, and corners with 2 Sc and 4 V (V–O–V 180°).", "The magnetic order is undecided, since the lowest states are too close to rank with confidence.", "The gap depends on the order: in r²SCAN+U and on the same k-points, another state, with opposed spins and no net moment, has a gap that is 0.24 eV wider.", "Occupations of the d shells' natural orbitals, out of 1 for each spin, with U = 1 eV on V: V2, majority 0.92, 0.36, 0.28 × 2, 0.24 and minority 0.33, 0.27, 0.20 × 2, 0.14; V1, majority 0.37, 0.36, 0.34 × 2, 0.28 and minority 0.37, 0.36, 0.26, 0.25 × 2.", "The electrons with a U may settle in several states, and this is the lowest that a search found in this cell. The orbitals with a U have less symmetry than the starting structure, and the atoms were free to follow.", "Whether the band gap is direct is left open, since the calculated cell is nearly 4 copies of a smaller one, whose bands it folds together."]}, "run_times": {"relaxation_and_ground_state": ["The learned potential PET-OMat, first guess at the structure, which DFT may not use (20 atoms): 9 s on 4 vCPUs (Intel Xeon).", "r²SCAN+U single point, 10 runs (20 atoms): from 9 s (72 k-points, light settings) to 34 s (32 k-points, spin-polarised) on 4 vCPUs, summing to 3.0 min.", "r²SCAN+U single point, 9 runs (spin-polarised): from 11 s (20 atoms, 6×6×6 k-mesh) to 68 s (80 atoms, 18 k-points, light settings) on 16 vCPUs, summing to 4.6 min.", "r²SCAN+U search for the lowest filling of the orbitals, 3 runs (20 atoms, spin-polarised, light settings): from 11 s (16 k-points) to 7.0 min (3×3×3 k-mesh) on 4 vCPUs, summing to 9.9 min.", "r²SCAN+U relaxation, 2 runs (20 atoms, spin-polarised): 21 s (6×6×6 k-mesh, 6 steps) and 55 s (192 k-points, 14 steps) on 16 vCPUs (AMD EPYC).", "r²SCAN+U single point (20 atoms, 32 k-points, spin-polarised): 32 s on 4 vCPUs (Intel Xeon).", "r²SCAN+U single point with band energies, 2 runs (20 atoms, 192 k-points, spin-polarised): 19 s (bands at 59 k-points) and 41 s (bands at 13 k-points) on 16 vCPUs.", "Together these used 2.7 vCPU-hours."]}}